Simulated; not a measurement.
{"formula": "C6H16Br4N2Pb", "space_group": "P2_1/c", "property": "band gap", "method": {"name": "HSE06, without phonons or spin–orbit coupling, but for the values that name the coupling", "program": "dft", "known_error": "In our tests on ten halides of Tl or Pb, HSE06 without spin–orbit coupling missed the measured gap by 0.3 eV on average, either way."}, "notes": ["The change that spin–orbit coupling makes to the gap is from HSE06 made self-consistent with it.", "If this is a halide perovskite, its gap with the coupling is far too narrow: in our tests by 0.5 eV with germanium, and in static cubic cells by 1.1 to 2.1 with tin and 1.5 with lead.", "Coordinates of k are in the reciprocal axes of the conventional cell."], "structure": {"cell": {"a": 12.069, "b": 7.738, "c": 8.389, "beta": 105.53}, "sites": [["N", "4e", 0.2146, 0.0053, 0.6688], ["H", "4e", 0.1426, 0.5479, 0.0897], ["H", "4e", 0.2023, 0.4792, 0.2853], ["H", "4e", 0.2245, 0.1288, 0.6259], ["H", "4e", 0.3055, 0.732, 0.2195], ["H", "4e", 0.3503, 0.0245, 0.4593], ["H", "4e", 0.4185, 0.6864, 0.0113], ["H", "4e", 0.4297, 0.1235, 0.7529], ["H", "4e", 0.5022, 0.5836, 0.3087], ["Pb", "2a", 0, 0, 0], ["C", "4e", 0.3164, 0.6021, 0.1785], ["C", "4e", 0.3817, 0.5731, 0.0531], ["C", "4e", 0.4305, 0.5143, 0.2295], ["Br", "4e", 0.0513, 0.6837, 0.827], ["Br", "4e", 0.2512, 0.0879, 0.0683]], "relaxed_in": "r²SCAN+rVV10", "starting_structure": "a measured one from the Crystallography Open Database"}, "values": {"band_gap_eV": 3.31, "gap_type": "direct", "valence_top_at": "zone-boundary point k = (0.5, 0, 0)", "conduction_bottom_at": "zone-boundary point k = (0.5, 0, 0)", "least_direct_gap_eV": 3.31, "band_gap_with_spin_orbit_eV": 2.55, "least_direct_gap_with_spin_orbit_eV": 2.55}, "ground_state": {"method": "r²SCAN+rVV10", "program": "dft", "energy_above_hull_meV_per_atom": 137, "band_gap_eV": 2.94, "band_gap_with_spin_orbit_eV": 2.2, "magnetic_order": "none"}, "run_times": {"this_property": ["HSE06 single point with band energies (58 atoms, 12 k-points, bands at 3 k-points): 32 s on 32 vCPUs (AMD EPYC).", "HSE06 single point with band energies (58 atoms, 9 k-points, bands at 1 k-point): 36 s on 16 vCPUs (AMD EPYC).", "HSE06+SOC single point with band energies (58 atoms, 9 k-points, bands at 1 k-point): 6.4 min on 8 vCPUs (AMD EPYC).", "Together these used 78 vCPU-minutes."]}}